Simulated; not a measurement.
{"formula": "PbFe12O19", "space_group": "P6_3/mmc", "property": "the band gap in LAK, TASK, mTASK or HLE17, semilocal stand-ins for a hybrid", "method": {"name": "a meta-GGA made for gaps, starting from the crystal as relaxed in r²SCAN+U (U = 2.5 eV on Fe)", "program": "VASP 6.6.1", "settings": {"functional": "LAK"}, "run_in": "LAK", "in_general": "Each meta-GGA is self-consistent on the ground state's structure and magnetic order, without spin–orbit coupling. Against measured gaps, our mean signed errors for s–p semiconductors and for insulators over 4.5 eV were: TASK +0.1 and −0.5 eV, mTASK +0.4 and +0.5, LAK −0.2 and −2.4, HLE17 −0.3 and −1.7, and r²SCAN −0.6 and −2.5. All were low for oxides with empty d shells, and TASK averaged −0.7 in oxides and fluorides. VASP gives the levels, and our own scripts find the band edges. Any check in GPAW calls Libxc through a wrapper of our own for LAK and HLE17, and makes some of its PAW files afresh."}, "structure": {"cell": {"a": 5.906, "c": 23.056}, "sites": [["Pb", "2c", "1/3", "2/3", 0.25], ["Fe", "2a", 0, 0, 0], ["Fe", "2b", 0, 0, 0.25], ["Fe", "4f", "1/3", "2/3", 0.5272], ["Fe", "4f", "1/3", "2/3", 0.6909], ["Fe", "12k", 0.1687, 0.3374, 0.1091], ["O", "4e", 0, 0, 0.152], ["O", "4f", "1/3", "2/3", 0.0552], ["O", "6h", 0.8178, 0.6356, 0.25], ["O", "12k", 0.1568, 0.3136, 0.5525], ["O", "12k", 0.4966, 0.9932, 0.1507]], "relaxed_in": "r²SCAN+U (U = 2.5 eV on Fe)", "starting_structure": "a calculated one from the Materials Project"}, "values": {"band_gap_in_LAK_in_eV": 1.34, "excess_of_the_least_direct_gap_over_the_band_gap_in_LAK_in_eV": 0.33}, "notes_on_the_results": {"notes": ["Band gap in LAK, by VASP, on the structure and in the magnetic order that r²SCAN+U gave: 1.34 eV, from the top of the valence bands at a point near k = (0.05, 0, 0) in the majority spin to the bottom of the conduction bands at Γ in the other. At their nearest, the two edges' k-points lie 0.06 Å⁻¹ apart. The least direct gap within one spin is 1.67 eV, at Γ. Here k is in the reciprocal axes of the conventional cell.", "Band gap in r²SCAN+U itself, by our DFT code in the ground state: 1.88 eV, from the top of the valence bands at a point near k = (0.07, 0, 0) in the majority spin to the bottom of the conduction bands at Γ in the other.", "Moments within atomic spheres in LAK: Fe 3.68 to 3.91 μB (r²SCAN+U has 3.75 to 3.96), O 0.03 to 0.44 μB (r²SCAN+U has 0.02 to 0.38)."]}, "run_times": {"this_calculation": ["VASP, LAK ground state and band-edge search, including its r²SCAN start (64 atoms, 16 k-points, spin-polarised): 6.2 h on 16 vCPUs (AMD EPYC)."]}}